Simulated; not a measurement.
{"material": "amorphous SiO₂/largely crystalline HfO₂ with an oxide layer of 75% B and 25% Sn", "family": "dipole layers between amorphous silica and largely crystalline hafnia", "design": {"dopant": "Sn", "codopant": "B", "share": 75}, "added_cations_1e14_per_cm2": {"B": 5.44, "Sn": 1.81}, "method": "Learned potentials made this structure. NEP89 quenched the two films, and PET-MAD relaxed them, and then, with every mass set to 25 u, melted the middle of the stack at 5000 K, held it at 3200 K for 4.5 ps, cooled it to 1400 K in 9 ps and then to 100 K, and relaxed it. r²SCAN at 500 eV (PAW, Γ point, dipole correction) then relaxed it for up to 12 steps, towards 0.12 eV/Å. Atoms tagged 0 stayed where the potentials put them, and those tagged 2 moved as one body. The undoped stacks' and crystalline oxides' values were calculated beforehand in the DFT code, with the same PAW files. A threshold shift is the vacuum step of a blank, which is the same stack with a layer of HfO₂, less this stack's.", "check_against_measurements": "This method missed its check: for six elements, differences between mean shifts were 0.32 V off, where 0.25 was allowed and predicting no change gives 0.44. That supports a large change's direction, and not its size. The other quantities are unchecked. No measured shift was compared for B. No measured shift was compared for Sn.", "limits": "There is no silicon channel, gate metal or fixed charge, and the layer was put at the interface by hand. The potentials have no explicit long-range electrostatics. PET-MAD's energies favour large dipoles more than r²SCAN's do, so it probably exaggerates differences between layers. The slab's free faces can set its gap. The melt's height is fixed by an assumed volume for each oxide, which the added thickness mostly repeats.", "note": "This is one small glass. Its step scatters from glass to glass by 0.6 to 1.2 V, depending on the layer, so only the mean of many is a prediction. A state's shares are as the DFT code divides it among the atoms, and another division would give other shares.", "zero_of_the_shifts": "The blank only adds HfO₂ to HfO₂, which should shift nothing, yet its vacuum step lies 0.26 ± 0.05 V from that of the stack with no layer, for an unknown cause. So the zero of these shifts is unsure by about that much, and those from the blank were mostly more negative than the measured ones. This layer's mean shift is negative from the blank and positive from the stack with no layer, so the calculation doesn't show which way it moves a threshold.", "threshold_shift_of_all_cells_V": {"mean": -0.013, "standard_error": 0.08, "cells": 111, "mean_from_the_stack_with_no_layer": 0.24}, "r2SCAN": {"vacuum_step_hafnia_less_silica_eV": -1.8, "slab_gap_eV": 3.461, "highest_filled_state_shares": {"O": 0.96, "Si": 0.0, "Hf": 0.02, "B": 0.01, "Sn": 0.01}, "lowest_empty_state_shares": {"O": 0.56, "Si": 0.01, "Hf": 0.05, "B": 0.04, "Sn": 0.34}, "threshold_shift_V": 0.435, "largest_force_left_eV_per_angstrom": 0.103, "dopants": {"B": {"effective_coordination_number": 3.11, "oxygen_bond_angstrom": 1.389, "share_of_its_oxygens_on_Si": 0.26, "share_of_its_oxygens_on_Hf": 0.68}, "Sn": {"effective_coordination_number": 4.35, "oxygen_bond_angstrom": 2.003, "share_of_its_oxygens_on_Si": 0.11, "share_of_its_oxygens_on_Hf": 0.67}}, "Si_O_Si_bridges": 42, "oxygens_on_one_Si": 12, "O_O_bonds": 0}, "structure_from_the_learned_potentials": {"cell_angstrom": [10.5, 10.5, 29.0], "elements": "O O O O O Si Si O Si Si Si Si O O O O O O Si O O O Si O Si Si O Si Si O O O O O O Si O O O O Si O O O O Si Si Si O O O Si Si Si O O O O O O O Si O O O Si O O Si Si O O Hf O O O Hf Hf O O O O Hf O O Hf O O Hf O Hf O O O Hf O O O O O Hf Hf O O O O O O O Hf O O O O O O O Hf Hf Hf Hf O O O O O Hf O O Hf Hf O O Hf Hf O O Hf Hf O Hf Hf O O O O O O O B O B Sn B O O O O B O B O B Sn O", "tags": "000111011101001011000011101100111010001100010100101011000010011110001111122112112121112111222211122221122222211211121122211122222212112112111221111111111111111111111", "positions_angstrom": [[0.65, 7.372, 8.708], [7.923, 1.244, 8.936], [8.606, 9.774, 5.924], [4.007, 3.155, 14.249], [2.578, 10.245, 11.199], [7.431, 7.182, 10.011], [7.054, 9.508, 6.366], [6.191, 8.185, 10.015], [8.004, 2.839, 9.326], [2.664, 6.367, 12.943], [3.577, 5.791, 7.298], [3.099, 8.748, 11.468], [9.646, 9.429, 8.231], [1.666, 3.479, 5.372], [8.89, 7.814, 10.176], [0.365, 2.667, 7.47], [0.158, 3.631, 12.364], [2.784, 7.768, 10.188], [6.63, 6.561, 7.102], [2.725, 1.775, 6.993], [2.504, 6.864, 6.699], [7.392, 6.573, 8.546], [4.696, 4.585, 13.913], [3.619, 5.817, 14.117], [6.442, 3.468, 11.874], [6.426, 0.661, 8.674], [5.706, 0.281, 10.078], [9.899, 2.38, 11.694], [10.016, 9.482, 6.663], [9.395, 3.806, 5.599], [9.265, 2.986, 10.311], [0.569, 1.377, 11.25], [4.637, 9.036, 11.83], [0.58, 0.2, 6.48], [1.336, 0.513, 17.128], [1.262, 1.297, 7.483], [8.175, 3.65, 7.912], [7.003, 2.709, 5.672], [6.673, 3.255, 10.242], [3.243, 5.743, 11.543], [0.353, 3.848, 6.323], [1.536, 0.612, 8.911], [5.041, 6.431, 7.39], [7.142, 9.462, 12.041], [3.737, 4.37, 6.553], [3.184, 2.755, 18.939], [5.783, 1.675, 5.982], [3.136, 2.977, 5.988], [7.844, 4.157, 12.4], [4.432, 2.27, 5.255], [8.854, 1.53, 12.61], [7.929, 3.869, 6.325], [2.446, 6.141, 10.161], [1.233, 0.191, 10.443], [6.676, 9.743, 7.939], [6.801, 7.912, 6.196], [5.627, 1.62, 7.616], [6.175, 0.134, 5.54], [5.572, 4.866, 15.243], [0.434, 5.36, 6.94], [0.163, 8.031, 6.246], [10.129, 8.449, 9.412], [0.348, 9.344, 10.519], [5.346, 4.553, 12.434], [1.66, 2.218, 19.015], [0.928, 6.899, 7.152], [2.892, 5.455, 8.73], [7.207, 5.324, 6.215], [5.935, 9.442, 10.982], [0.292, 5.204, 12.056], [0.957, 5.584, 10.598], [1.182, 5.834, 13.245], [1.172, 10.438, 19.085], [1.612, 0.182, 21.732], [10.356, 8.287, 23.743], [6.776, 6.249, 20.123], [5.585, 4.526, 19.959], [3.359, 1.598, 22.216], [9.963, 7.827, 16.33], [4.15, 0.106, 14.62], [6.86, 0.228, 23.687], [9.728, 10.058, 17.863], [10.357, 6.847, 22.219], [1.314, 8.428, 17.977], [8.538, 6.208, 18.223], [4.303, 5.086, 16.763], [5.108, 7.961, 21.929], [5.541, 0.494, 17.747], [9.726, 7.974, 18.491], [6.194, 2.089, 16.163], [5.108, 9.434, 23.318], [8.619, 5.433, 21.733], [3.358, 0.229, 23.689], [8.605, 7.959, 21.931], [5.308, 1.678, 14.469], [3.08, 9.761, 19.23], [7.87, 8.684, 19.141], [6.854, 8.287, 23.745], [5.108, 2.713, 21.926], [6.86, 5.478, 23.688], [5.109, 4.184, 23.316], [1.724, 5.443, 19.591], [5.748, 5.128, 18.107], [10.361, 5.478, 23.693], [3.359, 5.479, 23.69], [3.359, 8.289, 23.743], [8.62, 0.181, 21.733], [1.611, 5.431, 21.734], [10.361, 0.227, 23.69], [8.756, 4.958, 19.714], [2.504, 5.868, 17.767], [8.609, 2.71, 21.93], [10.285, 9.284, 20.038], [8.533, 8.035, 14.399], [3.368, 4.127, 19.867], [1.608, 7.96, 21.932], [4.757, 7.064, 17.09], [3.35, 7.881, 18.299], [3.357, 6.849, 22.218], [6.856, 6.848, 22.219], [1.609, 9.434, 23.318], [3.116, 6.87, 20.066], [6.804, 0.915, 20.14], [7.84, 1.05, 17.588], [5.113, 0.186, 21.732], [10.36, 3.037, 23.74], [8.609, 9.433, 23.318], [6.857, 3.038, 23.742], [1.611, 2.71, 21.929], [1.611, 4.183, 23.318], [8.529, 0.08, 19.516], [3.361, 3.038, 23.742], [5.231, 8.471, 19.076], [5.061, 10.449, 19.552], [6.858, 1.6, 22.217], [10.454, 6.538, 19.954], [10.173, 1.494, 19.907], [8.612, 4.183, 23.317], [6.593, 7.232, 18.164], [7.587, 7.976, 16.556], [9.715, 1.182, 16.51], [10.36, 1.597, 22.216], [5.11, 5.434, 21.732], [3.762, 3.237, 17.526], [7.282, 3.63, 19.851], [0.098, 3.978, 19.632], [7.228, 6.071, 11.165], [3.923, 1.668, 19.893], [10.375, 10.359, 15.033], [4.16, 9.322, 15.073], [8.954, 2.123, 14.922], [0.218, 2.638, 19.01], [6.97, 9.1, 13.95], [8.697, 7.924, 15.756], [6.082, 2.124, 12.661], [2.564, 7.988, 12.814], [10.151, 2.663, 17.742], [3.098, 8.794, 15.852], [6.534, 1.243, 17.169], [9.362, 5.935, 12.131], [8.147, 5.396, 11.924], [5.272, 8.545, 14.804], [8.434, 1.406, 13.918], [1.126, 9.302, 16.049], [7.346, 0.526, 14.309]]}, "structure_after_r2SCAN": {"cell_angstrom": [10.5, 10.5, 29.0], "elements": "O O O O O Si Si O Si Si Si Si O O O O O O Si O O O Si O Si Si O Si Si O O O O O O Si O O O O Si O O O O Si Si Si O O O Si Si Si O O O O O O O Si O O O Si O O Si Si O O Hf O O O Hf Hf O O O O Hf O O Hf O O Hf O Hf O O O Hf O O O O O Hf Hf O O O O O O O Hf O O O O O O O Hf Hf Hf Hf O O O O O Hf O O Hf Hf O O Hf Hf O O Hf Hf O Hf Hf O O O O O O O B O B Sn B O O O O B O B O B Sn O", "tags": "000111011101001011000011101100111010001100010100101011000010011110001111122112112121112111222211122221122222211211121122211122222212112112111221111111111111111111111", "positions_angstrom": [[0.65, 7.372, 8.708], [7.923, 1.244, 8.936], [8.606, 9.774, 5.924], [4.724, 3.211, 14.582], [2.73, 10.185, 11.162], [7.517, 7.189, 10.01], [7.054, 9.508, 6.366], [6.347, 8.257, 10.124], [8.122, 2.814, 9.304], [2.877, 6.309, 12.943], [3.577, 5.791, 7.298], [3.343, 8.738, 11.488], [9.646, 9.429, 8.231], [1.666, 3.479, 5.372], [8.984, 7.794, 10.185], [0.365, 2.667, 7.47], [0.373, 3.79, 12.198], [3.028, 7.771, 10.189], [6.63, 6.561, 7.102], [2.725, 1.775, 6.993], [2.504, 6.864, 6.699], [7.392, 6.573, 8.546], [5.066, 4.623, 13.875], [3.866, 5.712, 14.054], [6.688, 3.428, 11.884], [6.426, 0.661, 8.674], [5.77, 0.318, 10.113], [10.216, 2.487, 11.55], [10.016, 9.482, 6.663], [9.395, 3.806, 5.599], [9.468, 2.947, 10.179], [0.919, 1.485, 11.231], [4.845, 9.121, 11.929], [0.58, 0.2, 6.48], [2.915, 0.824, 16.925], [1.262, 1.297, 7.483], [8.175, 3.65, 7.912], [7.003, 2.709, 5.672], [6.856, 3.235, 10.27], [3.35, 5.668, 11.511], [0.353, 3.848, 6.323], [1.536, 0.612, 8.911], [5.041, 6.431, 7.39], [7.444, 9.704, 11.99], [3.737, 4.37, 6.553], [4.599, 3.156, 18.831], [5.783, 1.675, 5.982], [3.136, 2.977, 5.988], [8.043, 4.204, 12.402], [4.432, 2.27, 5.255], [9.249, 1.654, 12.546], [7.929, 3.869, 6.325], [2.561, 6.184, 10.17], [1.382, 0.183, 10.452], [6.676, 9.743, 7.939], [6.801, 7.912, 6.196], [5.627, 1.62, 7.616], [6.175, 0.134, 5.54], [6.219, 5.267, 14.83], [0.434, 5.36, 6.94], [0.163, 8.031, 6.246], [10.188, 8.487, 9.419], [0.403, 9.397, 10.529], [5.466, 4.407, 12.323], [3.073, 2.643, 18.809], [0.928, 6.899, 7.152], [2.892, 5.455, 8.73], [7.207, 5.324, 6.215], [6.134, 9.542, 11.072], [0.421, 5.384, 12.104], [1.032, 5.855, 10.663], [1.37, 5.877, 13.31], [2.605, 10.89, 18.862], [3.059, 0.614, 21.54], [11.803, 8.719, 23.55], [8.222, 6.679, 19.918], [7.014, 4.97, 19.737], [4.806, 2.031, 22.023], [11.209, 8.333, 16.104], [5.295, 0.152, 14.807], [8.307, 0.661, 23.494], [11.175, 10.547, 17.633], [11.804, 7.279, 22.026], [2.66, 8.8, 17.826], [9.955, 6.675, 18.015], [5.614, 5.494, 16.673], [6.554, 8.394, 21.736], [6.936, 0.926, 17.566], [11.141, 8.411, 18.318], [7.491, 2.611, 16.05], [6.555, 9.867, 23.124], [10.066, 5.866, 21.54], [4.805, 0.662, 23.496], [10.052, 8.392, 21.738], [6.189, 1.877, 14.714], [4.49, 10.163, 19.049], [9.28, 9.158, 18.86], [8.301, 8.72, 23.552], [6.555, 3.145, 21.732], [8.307, 5.91, 23.495], [6.555, 4.617, 23.123], [3.121, 5.841, 19.429], [7.223, 5.544, 17.877], [11.808, 5.91, 23.5], [4.805, 5.912, 23.498], [4.806, 8.722, 23.55], [10.066, 0.614, 21.54], [3.058, 5.864, 21.54], [11.807, 0.66, 23.498], [10.162, 5.423, 19.512], [3.875, 6.224, 17.606], [10.056, 3.143, 21.738], [11.673, 9.752, 19.823], [9.788, 8.622, 14.128], [4.766, 4.534, 19.743], [3.055, 8.392, 21.739], [6.135, 7.46, 16.962], [4.716, 8.304, 18.126], [4.804, 7.282, 22.025], [8.303, 7.281, 22.026], [3.056, 9.867, 23.125], [4.54, 7.27, 19.869], [8.224, 1.343, 19.948], [9.224, 1.526, 17.404], [6.56, 0.618, 21.539], [11.807, 3.47, 23.547], [10.056, 9.866, 23.125], [8.304, 3.471, 23.549], [3.058, 3.142, 21.736], [3.058, 4.616, 23.125], [9.954, 0.544, 19.303], [4.808, 3.47, 23.549], [6.634, 8.902, 18.891], [6.475, 10.859, 19.374], [8.304, 2.033, 22.024], [11.857, 6.962, 19.782], [11.588, 1.953, 19.7], [10.059, 4.616, 23.124], [7.988, 7.672, 17.961], [8.805, 8.371, 16.236], [11.052, 1.613, 16.254], [11.807, 2.029, 22.023], [6.556, 5.867, 21.538], [5.263, 3.612, 17.459], [8.704, 4.075, 19.688], [1.495, 4.41, 19.388], [7.366, 6.08, 11.173], [5.304, 2.054, 19.778], [11.794, 10.827, 14.835], [5.295, 9.308, 14.974], [9.965, 2.276, 14.737], [1.623, 3.066, 18.785], [7.971, 9.31, 13.825], [9.959, 8.423, 15.486], [6.542, 2.112, 12.786], [2.831, 7.935, 12.818], [11.591, 3.048, 17.499], [4.232, 8.748, 15.711], [7.91, 1.734, 17.0], [9.469, 6.06, 12.283], [8.293, 5.462, 11.964], [6.311, 8.521, 14.521], [9.194, 1.568, 13.907], [2.433, 9.669, 15.868], [8.204, 0.686, 14.444]]}, "run_times": ["melt and quench of 2 cells with the learned potential PET-MAD, 64 runs (165 atoms): 3,891 to 7,274 s each on 4 vCPUs (AMD EPYC).", "r²SCAN relaxation, 127 runs (165 atoms): 132 to 909 s each on 16 vCPUs (AMD EPYC, Intel Xeon).", "HSE06 single point, 4 runs (165 atoms): 714 to 772 s each on 16 vCPUs (Intel Xeon)."]}